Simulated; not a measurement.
{"material": "A free film of polar orthorhombic (Pca2₁) Hf0.5Zr0.5O2 with (001) faces, 6 layers of cations thick, in a 1×2 cell, at its crystal's own lattice, with 2 × (OH⁻ added on the polarisation's positive face and H⁺ added on its negative one) in the cell, doped with 1 × (1 Ta for Hf and 1 N for O) in the cell", "series": ["A free film of polar orthorhombic (Pca2₁) Hf0.5Zr0.5O2 with (001) faces, 6 layers of cations thick, in a 1×2 cell, at its crystal's own lattice, with 2 × (OH⁻ added on the polarisation's positive face and H⁺ added on its negative one) in the cell, doped with 1 × (a dopant's neutral group) in the cell. What changes is the dopant.", "A free film of a compound in the phase polar orthorhombic (Pca2₁) with (001) faces, 6 layers of cations thick, in a 1×2 cell, at its crystal's own lattice, with 2 × (OH⁻ added on the polarisation's positive face and H⁺ added on its negative one) in the cell, doped with 1 × (1 Ta for the host's cation and 1 N for O) in the cell. What changes is the compound.", "A free film of Hf0.5Zr0.5O2, 6 layers of cations thick, with 4 in each, at its crystal's own lattice, doped with 1 × (1 Ta for Hf and 1 N for O) in the cell. What changes is the phase and its face."], "method": "Plane-wave PAW DFT in VASP 6.6.1, with static nuclei and a 600 eV cutoff, on a neutral periodic film of Zr12Hf11TaO49H4N with 14 Å of vacuum and a dipole correction. It was cut from the crystal's r²SCAN+rVV10 structure (indexed on a cell of 5.249, 5.038 and 5.061 Å at 90.0°, 90.0° and 90.0°), with a face of 5.038 × 10.498 Å at 90.0°. Hf and Zr fill alternate planes, which cross the film. Energies are on a 2×1 k-mesh that is shifted off Γ. Levels are on a 2×1 one with Γ, which can miss a band's edge, and so are HSE06's energies, as differences from r²SCAN+rVV10's. One-shot HSE06 is HSE06's energy and levels on r²SCAN+rVV10's orbitals, without self-consistency. There is no vibrational energy, substrate or electrode. The cell has 24 cation sites, 4 in each layer, so the dopants aren't dilute. At each depth the learned potential PET-MAD, with an electrostatic term of ours, searched their sites and surroundings, from the undoped film's r²SCAN+rVV10 structure. The dopants stay in the named layers of cations, or for an anion beside them, and anything that only balances their charge may lie about a layer further. The middle is only 2 layers under a face's, so it isn't the bulk. It is both central layers, which dopants may share, so the sign of the vacuum's step there can depend on which the search took. The faces' water and hydroxyls start as in the undoped film. Their protons may move, and their O may be replaced or taken, but they weren't otherwise searched again. A vacancy is the undoped film's site that ends empty, so one at an adsorbed water's or hydroxyl's place means that this has filled the vacancy in the lattice. A dopant may also take a Zr's place, and that Zr then takes a nearby Hf's in its layer. r²SCAN+rVV10 relaxed the lowest few, with every atom free and steps from PET-MAD, and the other functionals' values are single points on the lowest that keeps the phase, or failing that the lowest. For the solution energy the undoped film takes up 1 cation of monoclinic TaON and gives off 1 cation of monoclinic HfO2. By our own mark, a doped film keeps its phase if the bonds of the half of its cations that lie furthest from the dopants are, as vectors, within 0.16 Å of the undoped film's on average.", "known_errors": ["r²SCAN+rVV10's segregation energies, against 4 estimated from annealed surfaces (Y in ZrO2 and Al2O3, Ca in MgO and Mg in Al2O3): 143% off on average (our mark is 50%), and 3 are too large in size; 4 of 4 have the right sign. This missed our marks. Their trends across dopants, and the solution energies, are unchecked.", "The crystals' ionisation energies in HSE06, one-shot or self-consistent, against 9 from photoemission on oxides and GaN: 7% off on average (our mark is 10%), and 3 are too large in size; the changes between them are 71% off (mark 50%), and 24 of 27 go the right way. This missed our marks.", "A search with twice the effort, from another seed, found a lower form, by over 0.05 eV a cell, in 3 of 35 of the dopants' depths that keep their phase. The largest gain was 1.05 eV a cell, or 70% of their mean solution energy.", "With hydrogen on the faces, the levels depend on which of several nearly tied arrangements is lowest. In 33 of our first 94 watered films with several forms, those within 0.1 eV of each other differed by over 0.5 eV in the vacuum's step, and by up to 1.9 eV, or 30% of an ionisation energy.", "In PBEsol, Quantum ESPRESSO's energies for each area differ from VASP's by 1.1% on average, in 82 of our bare films.", "On average over the 306 of our bare Hf0.5Zr0.5O2 films that had both, one-shot HSE06 differs from self-consistent HSE06 by 0.2% in the energy for each area, +0.05 eV (+0.6%) in the ionisation energy and +0.13 eV (+2.4%) in the gap.", "A dopant's own empty level may be further off. One-shot gaps are wider than self-consistent ones by 10% in TiO2, 32% in CeO2, and within 5% of them in our other compounds that had both.", "A doped film often has several nearly tied forms, and which is lowest can change the vacuum's step by 1 eV, or as much as its whole size."], "doubts": ["Some of these results are doubtful; see the notes after them."], "thickness_at_the_crystal's_density_nm": 1.52, "the_polarisation's_positive_face": "bottom", "segregation_energy_eV_per_Ta": {"about": "The film's energy with the dopants there, over that with them in its middle.", "in the top layer": {"r²SCAN+rVV10": -1.116, "r²SCAN": -1.153, "PBEsol": -0.994, "LDA": -0.946, "one-shot HSE06": -1.064, "methods_agree_on_the_sign": "yes"}, "in the bottom layer": {"r²SCAN+rVV10": -1.429, "r²SCAN": -1.452, "PBEsol": -1.253, "LDA": -1.216, "one-shot HSE06": -1.388, "methods_agree_on_the_sign": "yes"}}, "about_the_edges": "Against the vacuum beside each face. The film's own edges are its last filled and first empty levels, wherever in the film they lie.", "the_undoped_film's_own_edges_eV": {"r²SCAN+rVV10": {"top": {"ionisation_energy": 5.89, "electron_affinity": 1.69}, "bottom": {"ionisation_energy": 6.86, "electron_affinity": 2.65}, "gap": 4.21}, "one-shot HSE06": {"top": {"ionisation_energy": 6.64, "electron_affinity": 1.31}, "bottom": {"ionisation_energy": 7.61, "electron_affinity": 2.27}, "gap": 5.33}}, "about_the_sites": "Coordinations are Hoppe's effective ones, with their weighted bond lengths, and charges are Bader's.", "with_the_dopants": {"in the top layer": {"search": "PET-MAD relaxed 878 starts, of which 0 left the phase, and r²SCAN+rVV10 relaxed 3. Of PET-MAD's starts, 1 came from the forms that like dopants or hosts take. The others ended +0.03 and +0.06 eV from this one.", "r²SCAN+rVV10_change_in_the_bonds_far_from_them_A": 0.0, "that_change_in_each_layer_from_the_top_A": [0.15, 0.1, 0.02, 0.01, 0.0, 0.0], "solution_energy_eV_per_Ta": {"r²SCAN+rVV10": -0.611, "r²SCAN": -0.67, "PBEsol": -0.49, "LDA": -0.401, "one-shot HSE06": -0.554, "methods_agree_on_the_sign": "yes"}, "change_from_the_undoped_film_in_the_top's_vacuum_over_the_bottom's_eV": {"r²SCAN+rVV10": 1.04, "r²SCAN": 1.04, "PBEsol": 1.01, "LDA": 1.02}, "the_film's_own_edges_eV": {"r²SCAN+rVV10": {"top": {"ionisation_energy": 6.91, "electron_affinity": 2.72}, "bottom": {"ionisation_energy": 6.83, "electron_affinity": 2.64}, "gap": 4.19}, "one-shot HSE06": {"top": {"ionisation_energy": 7.66, "electron_affinity": 2.27}, "bottom": {"ionisation_energy": 7.59, "electron_affinity": 2.19}, "gap": 5.39}}, "r²SCAN+rVV10_sites": [{"what": "Ta", "depth_under_the_top_layer_A": 0.0, "coordination": 5.3, "bond_A": 1.976, "bader_charge_e": 2.89}, {"what": "N", "depth_under_the_top_layer_A": -1.28, "distances_to_those_before_A": [4.08], "as": "1 NH2 on 2 cations at 2.39 Å, -0.65 e"}]}, "in the middle": {"search": "PET-MAD relaxed 599 starts, of which 3 left the phase, and r²SCAN+rVV10 relaxed 3. Of PET-MAD's starts, 4 came from the forms that like dopants or hosts take. The others ended +0.03 and +0.08 eV from this one.", "r²SCAN+rVV10_change_in_the_bonds_far_from_them_A": 0.02, "that_change_in_each_layer_from_the_top_A": [0.04, 0.06, 0.09, 0.04, 0.02, 0.01], "solution_energy_eV_per_Ta": {"r²SCAN+rVV10": 0.505, "r²SCAN": 0.483, "PBEsol": 0.504, "LDA": 0.545, "one-shot HSE06": 0.51, "methods_agree_on_the_sign": "yes"}, "change_from_the_undoped_film_in_the_top's_vacuum_over_the_bottom's_eV": {"r²SCAN+rVV10": 0.06, "r²SCAN": 0.06, "PBEsol": 0.05, "LDA": 0.05}, "the_film's_own_edges_eV": {"r²SCAN+rVV10": {"top": {"ionisation_energy": 5.35, "electron_affinity": 1.78}, "bottom": {"ionisation_energy": 6.26, "electron_affinity": 2.69}, "gap": 3.57}, "one-shot HSE06": {"top": {"ionisation_energy": 5.96, "electron_affinity": 1.31}, "bottom": {"ionisation_energy": 6.86, "electron_affinity": 2.22}, "gap": 4.64}}, "r²SCAN+rVV10_sites": [{"what": "Ta", "depth_under_the_top_layer_A": 5.04, "coordination": 6.7, "bond_A": 2.058, "bader_charge_e": 2.94}, {"what": "N", "depth_under_the_top_layer_A": 3.73, "distances_to_those_before_A": [2.16], "as": "1 N on 4 cations at 2.14 Å, -1.65 e"}]}, "in the bottom layer": {"search": "PET-MAD relaxed 973 starts, of which 0 left the phase, and r²SCAN+rVV10 relaxed 4. Of PET-MAD's starts, 2 came from the forms that like dopants or hosts take. The others ended +0.70, +0.72 and +0.90 eV from this one.", "r²SCAN+rVV10_change_in_the_bonds_far_from_them_A": 0.01, "that_change_in_each_layer_from_the_top_A": [0.0, 0.01, 0.02, 0.04, 0.08, 0.18], "solution_energy_eV_per_Ta": {"r²SCAN+rVV10": -0.923, "r²SCAN": -0.968, "PBEsol": -0.748, "LDA": -0.671, "one-shot HSE06": -0.878, "methods_agree_on_the_sign": "yes"}, "change_from_the_undoped_film_in_the_top's_vacuum_over_the_bottom's_eV": {"r²SCAN+rVV10": 0.44, "r²SCAN": 0.44, "PBEsol": 0.43, "LDA": 0.45}, "the_film's_own_edges_eV": {"r²SCAN+rVV10": {"top": {"ionisation_energy": 5.94, "electron_affinity": 2.0}, "bottom": {"ionisation_energy": 6.45, "electron_affinity": 2.52}, "gap": 3.94}, "one-shot HSE06": {"top": {"ionisation_energy": 6.68, "electron_affinity": 1.53}, "bottom": {"ionisation_energy": 7.2, "electron_affinity": 2.05}, "gap": 5.15}}, "r²SCAN+rVV10_sites": [{"what": "Ta", "depth_under_the_top_layer_A": 12.5, "coordination": 5.2, "bond_A": 1.956, "bader_charge_e": 2.89}, {"what": "N", "depth_under_the_top_layer_A": 14.09, "distances_to_those_before_A": [4.61], "as": "1 NH2 on 2 cations at 2.27 Å, -0.61 e"}]}}, "r²SCAN+rVV10_structure_with_the_dopants_in_the_bottom_layer": {"cell_A": [[5.038, 0.0, 0.0], [-0.003, 10.498, 0.0], [0.0, 0.0, 31.1]], "fractional_positions": {"H": "0.4665 0.6133 0.7752; 0.4248 0.1274 0.7739; 0.6549 0.4470 0.2441; 0.4085 0.3594 0.2248", "O": "0.9630 0.4019 0.7458; 0.4523 0.1569 0.7449; 0.4556 0.6045 0.7445; 0.5008 0.8834 0.7426; 0.9142 0.1715 0.6879; 0.9398 0.6676 0.6872; 0.0432 0.9218 0.6859; 0.4883 0.3704 0.6749; 0.9869 0.4085 0.6646; 0.4619 0.6162 0.6629; 0.4536 0.1102 0.6629; 0.5324 0.8660 0.6613; 0.9292 0.0698 0.6030; 0.0830 0.8161 0.6022; 0.9476 0.5715 0.5986; 0.0829 0.3102 0.5970; 0.5599 0.3852 0.5868; 0.4702 0.1333 0.5825; 0.5510 0.8834 0.5818; 0.4743 0.6321 0.5816; 0.0863 0.9364 0.5219; 0.0927 0.4410 0.5218; 0.9341 0.1837 0.5200; 0.9350 0.6848 0.5195; 0.5604 0.3695 0.5022; 0.4689 0.1155 0.5011; 0.4730 0.6187 0.5003; 0.5532 0.8691 0.5001; 0.0990 0.3126 0.4464; 0.9210 0.0541 0.4430; 0.1050 0.8073 0.4414; 0.9263 0.5602 0.4393; 0.4506 0.1252 0.4211; 0.5402 0.3842 0.4205; 0.4655 0.6302 0.4176; 0.5624 0.8801 0.4166; 0.8831 0.2060 0.3769; 0.0940 0.9384 0.3664; 0.0760 0.4454 0.3634; 0.9245 0.6913 0.3622; 0.4247 0.1277 0.3420; 0.5284 0.3716 0.3379; 0.5408 0.8826 0.3317; 0.4632 0.6235 0.3316; 0.8948 0.0683 0.3064; 0.0226 0.3113 0.2882; 0.1055 0.8368 0.2819; 0.9321 0.5805 0.2774; 0.4226 0.0904 0.2623", "Zr": "0.1861 0.2858 0.7109; 0.2929 0.7672 0.7033; 0.7486 0.2397 0.6272; 0.7440 0.7316 0.6219; 0.2784 0.7662 0.5408; 0.2767 0.2642 0.5403; 0.7501 0.7339 0.4596; 0.7427 0.2286 0.4593; 0.2550 0.2687 0.3838; 0.2952 0.7700 0.3785; 0.7948 0.7364 0.3044; 0.6680 0.2309 0.2956", "Hf": "0.7442 0.5087 0.7043; 0.6846 0.0056 0.7030; 0.2690 0.4803 0.6217; 0.2712 0.9874 0.6210; 0.7398 0.0191 0.5418; 0.7422 0.5159 0.5415; 0.2713 0.4866 0.4622; 0.2766 0.9811 0.4605; 0.7151 0.5128 0.3794; 0.7393 0.0262 0.3784; 0.2179 0.4685 0.3007", "Ta": "0.2365 0.9975 0.3033", "N": "0.4985 0.3901 0.2522"}}, "notes_on_the_results": {"doubts": ["With the host's own atoms put back, the film with the dopants in the bottom layer relaxes in PET-MAD to 0.63 eV over the undoped film, so its values probably include a lasting rearrangement of the host or its protons."]}, "run_times": ["a crystal's r²SCAN+rVV10 relaxation in VASP, with steps from PET-MAD, 2 runs (12 atoms): 219 to 473 s each on 16 vCPUs (AMD EPYC).", "a search of the faces with the learned potential PET-MAD, 4 runs (36 to 78 atoms): 232 to 714 s each on 16 vCPUs (AMD EPYC).", "a film's r²SCAN+rVV10 relaxation in VASP, with steps from PET-MAD, 15 runs (78 atoms): 798 to 2,196 s each on 16 vCPUs (AMD EPYC, Intel Xeon).", "a search of the dopants' sites with the learned potential PET-MAD, 16 runs (78 atoms): 177 to 411 s each on 32 vCPUs (AMD EPYC, Intel Xeon).", "a search of the dopants' sites with the learned potential PET-MAD, 4 runs (78 atoms): 26 to 113 s each on 8 vCPUs (AMD EPYC, Intel Xeon).", "a film's single points in VASP, in r²SCAN+rVV10, r²SCAN, PBEsol and the LDA, with Bader's charges by critic2, 4 runs (78 atoms): 1,774 to 2,499 s each on 16 vCPUs (AMD EPYC, Intel Xeon).", "a film's r²SCAN+rVV10 single point in VASP, as a triplet, 4 runs (78 atoms): 2,493 to 5,530 s each on 16 vCPUs (AMD EPYC, Intel Xeon).", "a film's one-shot HSE06 single point in VASP, after one in r²SCAN+rVV10, 4 runs (78 atoms): 653 to 968 s each on 32 vCPUs (AMD EPYC).", "a crystal's single points in VASP, in r²SCAN+rVV10, r²SCAN, PBEsol and the LDA, with Bader's charges by critic2, 2 runs (12 to 24 atoms): 302 to 470 s each on 8 vCPUs (AMD EPYC).", "a crystal's one-shot HSE06 single point in VASP, after one in r²SCAN+rVV10 (24 atoms): 182 s on 16 vCPUs (AMD EPYC).", "a crystal's r²SCAN+rVV10 relaxation in VASP, with steps from PET-MAD (12 atoms): 499 s on 8 vCPUs (AMD EPYC).", "a crystal's one-shot HSE06 single point in VASP, after one in r²SCAN+rVV10, 2 runs (12 atoms): 135 to 154 s each on 8 vCPUs (AMD EPYC).", "a crystal's single points in VASP, in r²SCAN+rVV10, r²SCAN, PBEsol and the LDA, with Bader's charges by critic2 (12 atoms): 176 s on 16 vCPUs (AMD EPYC)."]}